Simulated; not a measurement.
{"formula": "Ti3BiH", "space_group": "Pm-3m", "property": "orbital make-up of the electronic states", "method": {"name": "r²SCAN, with Löwdin's projections of the states", "program": "our DFT code", "known_error": "In our tests on 61 crystals, our DFT code and VASP agreed within 0.05 eV on a centre and 1 point on a share nine times in ten, but another choice of orbitals often changes a share by 10 to 60% of itself, and typically moves a centre by 0.1 eV, or by 0.3 for an early metal's d and 0.7 for a metal's p."}, "notes": ["Our DFT code projects the states on free atoms' orbitals, made orthogonal by Löwdin's method, and our own script averages over energy, so counts and shares are approximate.", "A shell's centre is the mean energy of the middle 80% of its filled states, over all its element's atoms, and its marks are the means around their 10% and 90% points. Its count includes its share of the bonds, so a formally empty shell has one too.", "Energies are from the Fermi level, and states are counted down to −12 eV, or −17 for Ti 3d, Bi 6s and Bi 6p. A shell may have gaps between its marks, so its centre is a mean and needn't be a level. Weight in a distant band can pull a mark far out, and the centre too.", "Densities of states are of both spins, and are converged to about 5%, except beside narrow peaks and in dips. Those at the Fermi level are averaged over about 0.1 eV, so beside a steep edge they take in its tail.", "The rest of the states lies in shells that aren't named, such as most elements' outer s, or in no orbital, as between the atoms. Most metals' empty p shells aren't projected on, so their neighbours' counts and shares take in part of that weight.", "These states are calculated without spin–orbit coupling, which would split Bi 6p."], "caution": "The crystal's structure or ground state is in some doubt; see the notes after the results.", "values": {"filled_shells": {"Ti 3d": {"electrons_per_atom": 3.1, "centre_eV": -1.49, "lower_mark_eV": -4.8, "upper_mark_eV": -0.3}, "Bi 6s": {"electrons_per_atom": 1.6, "centre_eV": -12.23, "lower_mark_eV": -12.7, "upper_mark_eV": -10.9}, "Bi 6p": {"electrons_per_atom": 3.8, "centre_eV": -4.06, "lower_mark_eV": -5.4, "upper_mark_eV": -2.4}, "H 1s": {"electrons_per_atom": 1.2, "centre_eV": -6.78, "lower_mark_eV": -7.7, "upper_mark_eV": -4.8}}, "states_at_the_fermi_level_per_eV_per_atom": 0.62, "mean_states_per_eV_per_atom_in_ranges_from_the_fermi_level": {"−1.5 to 0 eV": 0.96, "−0.3 to 0 eV": 0.6, "0 to 0.3 eV": 0.8, "0 to 1.5 eV": 0.76}, "shares_at_the_fermi_level_percent": {"Ti 3d": 92, "Bi 6p": 1, "the rest": 6}, "states_at_the_fermi_level_per_eV_per_atom_of_its_element": {"Ti 3d": 0.96, "Bi 6s": 0.005, "Bi 6p": 0.037, "H 1s": 0.003}}, "structure": {"cell": {"a": 4.213}, "sites": [["Ti", "3c", 0, 0.5, 0.5], ["Bi", "1a", 0, 0, 0], ["H", "1b", 0.5, 0.5, 0.5]], "relaxed_in": "r²SCAN", "starting_structure": "a calculated one, made by putting other elements into a structure from the Materials Project or the Crystallography Open Database and relaxing it with the learned potential PET-OMat"}, "ground_state": {"method": "r²SCAN", "program": "our DFT code", "energy_above_hull_meV_per_atom": 19, "magnetic_order": "antiferromagnetic"}, "notes_on_the_results": {"notes": ["Within 1.5 eV of the Fermi level the density of states, per eV and atom and averaged over about 0.1 eV, is highest (1.57) at the upper end of that range. Within 1.5 eV of the Fermi level it is lowest (0.19) at +0.60 eV.", "The remaining notes are on the crystal's structure and ground state.", "DFT often gives a metal weak moments that the real one lacks, so this one's may not be real.", "In its magnetic order, a distortion strains the crystal by up to 0.2%, which is averaged out in the structure that is given."]}, "run_times": {"this_property": ["Our DFT code, r²SCAN single point with density of states (10 atoms, 7×7×7 k-mesh, 14×14×14 k-mesh for the density of states, spin-polarised): 57 s on 16 vCPUs (Intel Xeon)."]}}